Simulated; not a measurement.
{"formula": "La2O2Te", "space_group": "I4/mmm", "property": "point defect", "of": {"defect": "interstitial La"}, "method": {"name": "r²SCAN supercell at one k-point, searched from several starting structures in PBEsol, corrected for its size, and set against HSE06's band edges", "program": "VASP 6.6.1, with our DFT code for the band edges and the permittivity, and pydefect 0.10.1 for the correction", "known_error": "This sort of defect wasn't checked systematically, but donors' levels deeper than 0.1 eV were 0.4 eV from measured ones on average, and anion vacancies' 0.6 eV; formation energies were 0.5 eV off for Schottky and Frenkel pairs, nearly all in halides, and a like calculation of neutral oxygen vacancies was 0.8 eV off."}, "notes": ["Charges from +3 to −1 were calculated, in a supercell of 60 atoms whose images lie 11.7 Å apart. There, at one mean-value k-point, away from Γ, VASP relaxed 16 defect structures with PBEsol, and then, with r²SCAN, the best at each charge that the defect held. A relaxation stops, often at its first step in the second functional, once it is predicted to gain under 4 meV more in the first or 8 meV in the second, and that gain is counted. One that runs out of steps may have up to 50 meV left. The size correction (after Kumagai and Oba) uses a static permittivity of 16 to 24 by axis.", "O₂ is taken as no richer than at 1000 K and 1 bar, and all else is at 0 K.", "The remaining notes are on the crystal's structure and ground state.", "The gap in r²SCAN is typically 20 to 30% too narrow, by our tests.", "With spin–orbit coupling a gap in r²SCAN is usually too narrow, so it needn't be nearer the real one than the gap without."], "caution": "Some of these results are doubtful; see the notes after them.", "values": {"host_band_gap_eV": 2.78, "stable_charges": [3, 2], "further_charges_may_be_stable": true, "transition_levels": [{"charges": "+3/+2", "above_valence_band_eV": null, "below_conduction_band_eV": null}], "formation_energy_with_fermi_level_at_valence_band_top_eV": {"+3": 0.47, "+2": null}, "formation_energy_with_fermi_level_in_mid_gap_eV": 4.64, "growth_for_these_energies": {"favours_the_defect": "most", "chemical_potentials_from_elements_at_0_K_eV": {"La": 0.0}, "in_equilibrium_with": ["elemental La"]}, "opposite_growth": {"chemical_potentials_from_elements_at_0_K_eV": {"La": -6.15}, "in_equilibrium_with": ["elemental Te", "solid La₆TeO₁₂ (structure by analogy)"], "adds_to_formation_energy_eV": 6.15}, "unpaired_electrons": {"+3": 0, "+2": 1}}, "structure": {"cell": {"a": 4.131, "c": 13.159}, "sites": [["La", "4e", 0, 0, 0.3409], ["O", "4d", 0, 0.5, 0.25], ["Te", "2a", 0, 0, 0]], "relaxed_in": "r²SCAN", "starting_structure": "a measured one from the Crystallography Open Database"}, "ground_state": {"method": "r²SCAN", "program": "our DFT code", "energy_above_hull_meV_per_atom": 0, "magnetic_order": "none"}, "notes_on_the_results": {"notes": ["Aligned by the mean electrostatic potential, HSE06's valence-band top lies 0.24 eV below r²SCAN's, and its conduction-band bottom 0.06 eV above r²SCAN's, whose gap is 2.47 eV with the supercell's settings. These values leave out spin–orbit coupling, which narrows the ground state's gap by 0.19 eV. Unless it is said below, a deep level stays put while those edges move, so its depth changes by that edge's shift.", "At a charge of +3, it has 4 O at 2.29 Å and 1 Te at 2.90 Å, and one Te atom has moved 0.7 Å away from it. At a charge of +2, with one unpaired electron and 50% of the atoms' spin on one La, it has 4 O at 2.41 Å and 1 Te at 2.85 Å, and one Te atom has moved 0.9 Å away from it. At a charge of +1, with two unpaired electrons and 57% of the atoms' spin on two La, it has 4 O at 2.43 Å and 1 Te at 2.87 Å, and one Te atom has moved 0.9 Å away from it. At a charge of −1, it has 2 La at 2.74 Å and 4 Te at 3.14 to 3.18 Å.", "The following capture's numbers are only for information, and aren't settled, since the energy of one of its two charges isn't. At a charge of +2 the defect can capture a hole from the valence-band top, which frees 1.48 eV. The atoms then move, by 4.5 amu^½ Å in mass-weighted distance, and give 0.54 eV to phonons, so the emission peaks at 0.94 eV. Of that relaxation, 0.20 eV is the correction for the cell's size, mostly for the ions' polarisation beyond it. The motion and its forces are only those within the cell. By the forces that set off that motion, the phonons' mean energy is 40 meV, and so the Huang–Rhys factor is 13. That makes the band 0.35 eV wide at half its height in the cold, and 0.43 eV at 300 K. The two states' parabolas cross 0.41 eV up, which is the classical barrier to capture without light. Any error in HSE06's gap passes into these energies.", "Where La has a partly filled d or f shell, its levels are less sure, since r²SCAN misplaces such a shell. Much of the conduction-band bottom lies on La, whose 4f levels r²SCAN misplaces, so the defect's levels are less sure than usual.", "At a charge of +2 the electron settles on La, whose empty 4f levels r²SCAN puts too low, so that charge's energy and levels aren't settled. Whether a charge more negative than +2 is stable isn't known, since that turns on an energy that this method can't give.", "These numbers aren't settled, and are only for information. With the Fermi level at the valence-band top, the formation energy came out at 1.95 eV at a charge of +2, 3.56 eV at +1, 5.83 eV at 0 and 7.94 eV at −1. Counted from the valence-band top, the runs put the level (+3/+2) at 1.48 eV, the level (+2/+1) at 1.61 eV and the level (+1/−1) at 2.19 eV.", "The size correction reaches 1.7 eV, so the energy at a charge of +3 is less sure. Each charge's spin was chosen in PBEsol, at a k-point that splits degenerate levels, so a higher one may be the true one. Only its likeliest places were calculated, so a lower one may have been missed. Only the nearest neighbours are listed, so longer bonds may be left out. HSE06 often makes so wide a gap too narrow, by a few tenths of an eV or, in the widest, by over 2 eV, so levels may lie further from one edge or both than is given, and one just inside the true gap may be missed. The edges' error also passes into the formation energies of charged states, and of those with a shallow or localised carrier."]}, "run_times": {"this_property": ["Our DFT code, r²SCAN single point (5 atoms, 100 k-points): 5 s on 4 vCPUs (AMD EPYC).", "Our DFT code, HSE06 single point with band energies (5 atoms, 147 k-points, bands at 4 k-points): 54 s on 16 vCPUs (AMD EPYC).", "Our DFT code, r²SCAN single point with band energies (5 atoms, 147 k-points, bands at 4 k-points): 6 s on 4 vCPUs (AMD EPYC).", "Our DFT code, r²SCAN DFPT Γ-point phonons, permittivity and Born charges with their ground state (5 atoms, 147 k-points, further k-points of its own for the field's response): 46 s on 4 vCPUs (AMD EPYC).", "pydefect, finite-size charge corrections, 19 runs: 2 to 3 s each on 4 vCPUs, summing to 39 s.", "Its runs, timed or not, include those on the perfect crystal, and any on an element, but not those behind its hull of competing phases."]}}